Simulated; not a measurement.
{"formula": "Ta2C", "space_group": "P-31m", "property": "electric field gradients and quadrupole couplings", "method": {"name": "r²SCAN", "program": "dft", "known_error": "In our tests on 74 crystals, 83 quadrupole couplings of various elements lay typically 10% from the measured ones, and within 25% four times in five, though small ones can be far off."}, "notes": ["The gradients are for atoms at rest. Vzz is the tensor's principal value of largest size. A coupling is the size of eQVzz/h, for the isotope's tabulated quadrupole moment Q (Stone, IAEA, INDC(NDS)-0833, 2021). A site's number counts its element's sites in the structure's order.", "Spin–orbit coupling is left out, which can move the gradients at and beside Ta. In our tests it moved some heavy elements' by next to nothing, and Bi's in Bi₂Se₃ by over half."], "caution": "Some of these results are doubtful; see the notes after them.", "structure": {"cell": {"a": 5.405, "c": 4.906}, "sites": [["Ta", "6k", 0.338, 0, 0.2472], ["C", "1a", 0, 0, 0], ["C", "2d", "1/3", "2/3", 0.5]], "relaxed_in": "r²SCAN", "starting_structure": "a calculated one from the Alexandria database"}, "values": {"sites": {"Ta": {"Vzz_1e21_V_per_m2": -24.0, "asymmetry": 0.76, "Vzz_axis": "at 46° to its shortest bond (to C)", "isotope": "181Ta", "quadrupole_coupling_size_MHz": 1837, "highest_NQR_line_MHz": 369}, "C1": {"Vzz_1e21_V_per_m2": 0.02}, "C2": {"Vzz_1e21_V_per_m2": 0.2, "asymmetry": 0.0}}}, "ground_state": {"method": "r²SCAN", "program": "dft", "energy_above_hull_meV_per_atom": 61, "magnetic_order": "none"}, "notes_on_the_results": {"notes": ["By Löwdin's projections, Ta's d orbitals hold 3.93 electrons, and dxy + dx²−y² − (dxz + dyz)/2 − dz² is +0.04, with z along the axis of Vzz. These counts move charge from anions to cations, so they compare only between sites with like neighbours, and to about 0.03 electron. A positive imbalance makes Vzz more positive, but uneven p orbitals, which aren't counted, often outweigh it.", "At C1 and C2, a coarser mesh of k-points may change the gradient by up to a quarter, or by 0.04 × 10²¹ V/m² where it is small.", "At C1 the asymmetry comes out as 0.00. Only Vzz is given as a value, and it shows only that the gradient is near zero, since in a metal so small a one may be mostly the k-mesh's noise.", "The remaining notes are on the crystal's structure and ground state.", "The crystal lies 61 meV per atom above another structure of this formula, a measured one (COD 8101059) in space group P-3m1."]}, "run_times": {"this_property": ["r²SCAN single point with electric field gradients, 2 runs (9 atoms): 8 s (1,872 k-points) and 12 s (3,825 k-points) on 16 vCPUs (AMD EPYC).", "r²SCAN single point (9 atoms, 810 k-points): 17 s on 4 vCPUs (AMD EPYC).", "Together these used 6.5 vCPU-minutes."]}}